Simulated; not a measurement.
{"material": "Y₀.₅Bi₀.₅ScO₃/KNbO₃ on SrTiO₃(001)", "family": "junctions of perovskite oxides", "design": {"substrate": "SrTiO3", "face": "001", "first": "Y0.5Bi0.5ScO3", "second": "KNbO3"}, "junction": "Y₀.₅Bi₀.₅ScO₃/KNbO₃ on SrTiO₃(001)", "structure": "perovskite", "substrate": "SrTiO₃", "face": "(001)", "method": {"program": "dft", "version": "0.2.0 for most permittivities and relaxations of superlattices", "settings": "PAW at 520 eV. Each layer is relaxed in r²SCAN as a strained bulk crystal. Its band edges are those of a dielectric-dependent hybrid, which is PBE0 with its share of exact exchange set once to the inverse of the layer's electronic permittivity in r²SCAN. r²SCAN adds the shifts from a finer k-mesh and from spin–orbit coupling. The potentials at the atoms of an r²SCAN superlattice line up the two layers, whose middles are held while the interfaces relax, and the barriers are the mean of its two interfaces'."}, "check_against_measurements": {"summary": "The barrier for holes was compared with five measured junctions (Schafranek et al., 2011; Treske et al., 2015; Baniecki et al., 2017; Kim et al., 2019; Hoffmann et al., 2026), which are too few for a verdict. Two of the five are photoemission values that their authors think 0.3 and 0.4 eV too small, and two more junctions were left out since laboratories disagree. Its mean error was 0.58 eV in a value, more than the measured values' mean size of 0.34 eV, and 0.43 eV in a change between two junctions, which beats predicting no change (0.73 eV) only through one of the five. Two barriers calculated as 1.1 eV were measured as 0.16 and 0.30 eV, and one calculated as −0.54 eV as 0.15 eV. HSE06, which hadn't been chosen beforehand, did better on the same five, with 0.37 eV in a value and 0.16 eV in a change. The barrier for electrons did worse than predicting no change, with a mean error of 1.2 eV on six junctions, whose values were derived from valence offsets and gaps, or from tunnelling fits that their authors call underestimates (Kim et al., 2017 and 2019; Cho et al., 2021). Alloys and the gaps are unchecked.", "properties": {"barrier for holes": {"bar": "missed, with too few cases, an error in a change of 0.43 eV, against a bar of 0.35 and 0.73 for predicting no change, and an error in a value of 0.58 eV, against a bar of 0.17", "least_change_taken_as_resolved": "0.75 eV"}}, "failed": {"barrier for electrons": "an error in a change of 0.83 eV, against a bar of 0.13 and 0.27 for predicting no change"}}, "warnings": "An alloy is one small ordered cell, the interfaces are undoped, and the atoms don't vibrate. Whether a layer could be grown, or would relax its strain, separate or take another structure, is untested. Each bulk layer keeps a centre of inversion, so a ferroelectric is calculated unpolarised. The superlattice's free planes can polarise. In five junctions with a titanate, barring their moves in the plane changed the r²SCAN line-up by up to 0.05 eV. Relaxed in the DFT code's r²SCAN, eleven alloys' lattice constants lay from 0.1% below to 0.8% above the interpolated ones, so an alloy's strains can be out by that much. Two B cations in equal amounts are in rock-salt order, whose gap may be far from a random alloy's. The layers share an AO plane at one interface and a BO₂ plane at the other, and the barriers are the mean of the two. Those planes leave no charge even where the cations' valences differ, so any electron gas is left out.", "definitions": "The barrier for electrons is the second layer's conduction edge less the first's, and that for holes is the first's valence edge less the second's. Of the four methods, the last is the result, and the only one that the check against measurements speaks of. The substrate only sets the lattice in the plane. Strain is positive under tension, against a lattice that in an alloy is interpolated linearly between calculated ones.", "barriers_from_the_first_layer_into_the_second_eV": {"r²SCAN": {"electrons": -2.672, "holes": 0.992}, "HSE06": {"electrons": -2.784, "holes": 1.227}, "dielectric-dependent hybrid": {"electrons": -2.788, "holes": 1.072}, "that hybrid with spin–orbit coupling": {"electrons": -2.243, "holes": 1.066}}, "calculated_alignment": "staggered (type II)", "layers": [{"material": "Y₀.₅Bi₀.₅ScO₃", "is_an_ordered_model_of_an_alloy": true, "strains_along_the_cell_vectors_in_the_plane_percent": [-1.99, -1.99], "principal_strains_in_the_plane_percent": [-1.99, -1.99], "strain_along_the_growth_percent": 1.89, "mean_bonds_A": {"Sc–O": 2.094}, "mean_B_O_B_angles_degrees": {"in the plane": 141.5, "across the plane": 142.2}, "electronic_permittivity_r2scan": 5.15, "share_of_exact_exchange": 0.194, "orbitals_of_the_edges_r2scan": {"valence": {"O 2p": 0.81, "Bi 6s": 0.182}, "conduction": {"O 2s": 0.053, "O 2p": 0.091, "Sc 4s": 0.006, "Sc 3d": 0.39, "Y 4d": 0.106, "Bi 6p": 0.351}}, "gap_eV": {"r²SCAN": 3.683, "HSE06": 4.451, "dielectric-dependent hybrid": 4.744, "that hybrid with spin–orbit coupling": 4.16}, "structure_before_relaxing_A": {"symbols": ["O", "O", "O", "O", "O", "O", "O", "O", "O", "O", "O", "O", "Sc", "Sc", "Sc", "Sc", "Y", "Bi", "Y", "Bi"], "cell": [[5.524, 0.0, 0.0], [0.0, 5.524, 0.0], [0.0, 0.0, 8.066566]], "positions": [[1.2429, 1.5191, -0.201677], [4.0049, 1.2429, 0.201677], [1.5191, 4.2811, -0.201677], [4.2811, 4.0049, 0.201677], [0.276182, 0.0, 2.016642], [2.485818, 2.762, 2.016642], [1.2429, 1.5191, 4.23496], [4.0049, 1.2429, 3.831606], [1.5191, 4.2811, 4.23496], [4.2811, 4.0049, 3.831606], [-0.276182, 0.0, 6.049925], [3.038182, 2.762, 6.049925], [0.0, 0.0, 0.0], [2.762, 2.762, 0.0], [0.0, 0.0, 4.033283], [2.762, 2.762, 4.033283], [2.762, 0.0, 2.016642], [0.0, 2.762, 2.016642], [2.762, 0.0, 6.049925], [0.0, 2.762, 6.049925]]}, "structure_after_relaxing_A": {"symbols": ["O", "O", "O", "O", "O", "O", "O", "O", "O", "O", "O", "O", "Sc", "Sc", "Sc", "Sc", "Y", "Bi", "Y", "Bi"], "cell": [[5.524, 0.0, 0.0], [0.0, 5.524, 0.0], [0.0, 0.0, 8.120331]], "positions": [[1.104692, 1.654365, 7.571173], [3.79354, 1.0459, 0.494086], [1.73046, 4.4781, 7.626245], [4.419308, 3.869635, 0.549159], [0.689725, 0.156658, 2.030083], [2.138672, 3.039031, 2.030083], [1.104692, 1.654365, 4.609324], [3.79354, 1.0459, 3.56608], [1.73046, 4.4781, 4.554252], [4.419308, 3.869635, 3.511007], [4.834275, -0.156658, 6.090249], [3.385328, 2.484969, 6.090249], [0.0, -0.0, -0.0], [2.762, 2.762, -0.0], [0.0, -0.0, 4.060166], [2.762, 2.762, 4.060166], [2.854688, -0.285263, 2.030083], [-0.082846, 2.534073, 2.030083], [2.669312, 0.285263, 6.090249], [0.082846, 2.989927, 6.090249]]}}, {"material": "KNbO₃", "is_an_ordered_model_of_an_alloy": false, "strains_along_the_cell_vectors_in_the_plane_percent": [-2.26, -2.26], "principal_strains_in_the_plane_percent": [-2.26, -2.26], "strain_along_the_growth_percent": 0.91, "mean_bonds_A": {"Nb–O": 1.974}, "mean_B_O_B_angles_degrees": {"in the plane": 179.7, "across the plane": 179.9}, "electronic_permittivity_r2scan": 5.63, "share_of_exact_exchange": 0.178, "orbitals_of_the_edges_r2scan": {"valence": {"O 2p": 0.999}, "conduction": {"Nb 4d": 1.0}}, "gap_eV": {"r²SCAN": 2.002, "HSE06": 2.894, "dielectric-dependent hybrid": 3.028, "that hybrid with spin–orbit coupling": 2.983}, "structure_before_relaxing_A": {"symbols": ["O", "O", "O", "O", "O", "O", "O", "O", "O", "O", "O", "O", "Nb", "Nb", "Nb", "Nb", "K", "K", "K", "K"], "cell": [[5.524, 0.0, 0.0], [0.0, 5.524, 0.0], [0.0, 0.0, 8.102603]], "positions": [[1.2429, 1.5191, -0.202594], [4.0049, 1.2429, 0.202594], [1.5191, 4.2811, -0.202594], [4.2811, 4.0049, 0.202594], [0.276161, 0.0, 2.025651], [2.485839, 2.762, 2.025651], [1.2429, 1.5191, 4.253895], [4.0049, 1.2429, 3.848708], [1.5191, 4.2811, 4.253895], [4.2811, 4.0049, 3.848708], [-0.276161, 0.0, 6.076952], [3.038161, 2.762, 6.076952], [0.0, 0.0, 0.0], [2.762, 2.762, 0.0], [0.0, 0.0, 4.051302], [2.762, 2.762, 4.051302], [2.762, 0.0, 2.025651], [0.0, 2.762, 2.025651], [2.762, 0.0, 6.076952], [0.0, 2.762, 6.076952]]}, "structure_after_relaxing_A": {"symbols": ["O", "O", "O", "O", "O", "O", "O", "O", "O", "O", "O", "O", "Nb", "Nb", "Nb", "Nb", "K", "K", "K", "K"], "cell": [[5.524, 0.0, 0.0], [0.0, 5.524, 0.0], [0.0, 0.0, 8.064634]], "positions": [[1.378053, 1.383935, 8.0637], [4.140053, 1.378065, 0.000934], [1.383947, 4.145935, 8.0637], [4.145947, 4.140065, 0.000934], [0.001094, 0.00026, 2.016159], [2.760906, 2.76226, 2.016159], [1.378053, 1.383935, 4.033251], [4.140053, 1.378065, 4.031383], [1.383947, 4.145935, 4.033251], [4.145947, 4.140065, 4.031383], [5.522906, -0.00026, 6.048476], [2.763094, 2.76174, 6.048476], [0.0, -0.0, 0.0], [2.762, 2.762, 0.0], [0.0, -0.0, 4.032317], [2.762, 2.762, 4.032317], [2.762119, 2.6e-05, 2.016159], [-0.000119, 2.762026, 2.016159], [2.761881, -2.6e-05, 6.048476], [0.000119, 2.761974, 6.048476]]}}], "superlattice": {"thicknesses_A": {"KNbO₃": 22.2, "Y₀.₅Bi₀.₅ScO₃": 26.4}, "atoms_held": [1, 3, 6, 8, 11, 14, 17, 20, 23, 26, 29, 31, 34, 36, 39, 42, 45, 48, 51, 53, 56, 59, 63, 66, 70, 73, 76, 79, 82, 85, 89, 92, 95, 98, 102, 105, 108, 111, 115, 118], "structure_before_relaxing_A": {"symbols": ["O", "O", "O", "O", "O", "O", "O", "O", "O", "O", "O", "O", "O", "O", "O", "O", "O", "O", "O", "O", "O", "O", "O", "O", "O", "O", "O", "O", "O", "O", "O", "O", "O", "Nb", "Nb", "Nb", "Nb", "Nb", "Nb", "Nb", "Nb", "Nb", "Nb", "Nb", "K", "K", "K", "K", "K", "K", "K", "K", "K", "K", "K", "O", "O", "O", "O", "O", "O", "O", "O", "O", "O", "O", "O", "O", "O", "O", "O", "O", "O", "O", "O", "O", "O", "O", "O", "O", "O", "O", "O", "O", "O", "O", "O", "O", "O", "O", "O", "O", "O", "O", "Sc", "Sc", "Sc", "Sc", "Sc", "Sc", "Sc", "Sc", "Sc", "Sc", "Sc", "Sc", "Sc", "Y", "Y", "Y", "Bi", "Bi", "Bi", "Y", "Y", "Y", "Y", "Bi", "Bi", "Bi"], "cell": [[5.524, 0.0, 0.0], [0.0, 5.524, 0.0], [0.0, 0.0, 48.568819]], "positions": [[1.378053, 1.383935, 48.567885], [1.378053, 1.383935, 8.0637], [1.378053, 1.383935, 16.128334], [4.140053, 1.378065, 8.065568], [4.140053, 1.378065, 16.130202], [1.383947, 4.145935, 48.567885], [1.383947, 4.145935, 8.0637], [1.383947, 4.145935, 16.128334], [4.145947, 4.140065, 8.065568], [4.145947, 4.140065, 16.130202], [0.001094, 0.00026, 2.016159], [0.001094, 0.00026, 10.080793], [0.001094, 0.00026, 18.145427], [2.760906, 2.76226, 2.016159], [2.760906, 2.76226, 10.080793], [2.760906, 2.76226, 18.145427], [1.378053, 1.383935, 4.033251], [1.378053, 1.383935, 12.097885], [1.378053, 1.383935, 20.162519], [4.140053, 1.378065, 4.031383], [4.140053, 1.378065, 12.096017], [4.140053, 1.378065, 20.160651], [1.383947, 4.145935, 4.033251], [1.383947, 4.145935, 12.097885], [1.383947, 4.145935, 20.162519], [4.145947, 4.140065, 4.031383], [4.145947, 4.140065, 12.096017], [4.145947, 4.140065, 20.160651], [5.522906, 5.52374, 6.048476], [5.522906, 5.52374, 14.11311], [2.763094, 2.76174, 6.048476], [2.763094, 2.76174, 14.11311], [2.763094, 2.76174, 22.177744], [0.0, 0.0, -0.0], [0.0, 0.0, 8.064634], [0.0, 0.0, 16.129268], [2.762, 2.762, 8.064634], [2.762, 2.762, 16.129268], [0.0, 0.0, 4.032317], [0.0, 0.0, 12.096951], [0.0, 0.0, 20.161585], [2.762, 2.762, 4.032317], [2.762, 2.762, 12.096951], [2.762, 2.762, 20.161585], [2.762119, 2.6e-05, 2.016159], [2.762119, 2.6e-05, 10.080793], [2.762119, 2.6e-05, 18.145427], [5.523881, 2.762026, 2.016159], [5.523881, 2.762026, 10.080793], [5.523881, 2.762026, 18.145427], [2.761881, 5.523974, 6.048476], [2.761881, 5.523974, 14.11311], [0.000119, 2.761974, 6.048476], [0.000119, 2.761974, 14.11311], [0.000119, 2.761974, 22.177744], [1.104692, 1.654365, 23.658668], [1.104692, 1.654365, 31.778999], [1.104692, 1.654365, 39.89933], [3.79354, 1.0459, 24.701912], [3.79354, 1.0459, 32.822243], [3.79354, 1.0459, 40.942574], [3.79354, 1.0459, 0.494086], [1.73046, 4.4781, 23.71374], [1.73046, 4.4781, 31.834071], [1.73046, 4.4781, 39.954402], [4.419308, 3.869635, 24.756985], [4.419308, 3.869635, 32.877316], [4.419308, 3.869635, 40.997647], [4.419308, 3.869635, 0.549159], [0.689725, 0.156658, 26.237909], [0.689725, 0.156658, 34.35824], [0.689725, 0.156658, 42.478571], [2.138672, 3.039031, 26.237909], [2.138672, 3.039031, 34.35824], [2.138672, 3.039031, 42.478571], [1.104692, 1.654365, 28.81715], [1.104692, 1.654365, 36.937481], [1.104692, 1.654365, 45.057812], [3.79354, 1.0459, 27.773906], [3.79354, 1.0459, 35.894237], [3.79354, 1.0459, 44.014568], [1.73046, 4.4781, 28.762078], [1.73046, 4.4781, 36.882409], [1.73046, 4.4781, 45.00274], [4.419308, 3.869635, 27.718833], [4.419308, 3.869635, 35.839164], [4.419308, 3.869635, 43.959495], [4.834275, 5.367342, 22.177744], [4.834275, 5.367342, 30.298075], [4.834275, 5.367342, 38.418406], [4.834275, 5.367342, 46.538737], [3.385328, 2.484969, 30.298075], [3.385328, 2.484969, 38.418406], [3.385328, 2.484969, 46.538737], [0.0, 0.0, 24.207826], [0.0, 0.0, 32.328157], [0.0, 0.0, 40.448488], [2.762, 2.762, 24.207826], [2.762, 2.762, 32.328157], [2.762, 2.762, 40.448488], [2.762, 2.762, -0.0], [0.0, 0.0, 28.267992], [0.0, 0.0, 36.388323], [0.0, 0.0, 44.508654], [2.762, 2.762, 28.267992], [2.762, 2.762, 36.388323], [2.762, 2.762, 44.508654], [2.854688, 5.238737, 26.237909], [2.854688, 5.238737, 34.35824], [2.854688, 5.238737, 42.478571], [5.441154, 2.534073, 26.237909], [5.441154, 2.534073, 34.35824], [5.441154, 2.534073, 42.478571], [2.669312, 0.285263, 22.177744], [2.669312, 0.285263, 30.298075], [2.669312, 0.285263, 38.418406], [2.669312, 0.285263, 46.538737], [0.082846, 2.989927, 30.298075], [0.082846, 2.989927, 38.418406], [0.082846, 2.989927, 46.538737]]}, "structure_after_relaxing_A": {"symbols": ["O", "O", "O", "O", "O", "O", "O", "O", "O", "O", "O", "O", "O", "O", "O", "O", "O", "O", "O", "O", "O", "O", "O", "O", "O", "O", "O", "O", "O", "O", "O", "O", "O", "Nb", "Nb", "Nb", "Nb", "Nb", "Nb", "Nb", "Nb", "Nb", "Nb", "Nb", "K", "K", "K", "K", "K", "K", "K", "K", "K", "K", "K", "O", "O", "O", "O", "O", "O", "O", "O", "O", "O", "O", "O", "O", "O", "O", "O", "O", "O", "O", "O", "O", "O", "O", "O", "O", "O", "O", "O", "O", "O", "O", "O", "O", "O", "O", "O", "O", "O", "O", "Sc", "Sc", "Sc", "Sc", "Sc", "Sc", "Sc", "Sc", "Sc", "Sc", "Sc", "Sc", "Sc", "Y", "Y", "Y", "Bi", "Bi", "Bi", "Y", "Y", "Y", "Y", "Bi", "Bi", "Bi"], "cell": [[5.524, 0.0, 0.0], [0.0, 5.524, 0.0], [0.0, 0.0, 48.568819]], "positions": [[1.125281, 1.528021, 48.076243], [1.378053, 1.383935, 8.0637], [1.381008, 1.381361, 16.101695], [4.140053, 1.378065, 8.065568], [4.143496, 1.39507, 16.165017], [1.606947, 4.441756, 48.036661], [1.383947, 4.145935, 8.0637], [1.371957, 4.140823, 16.093831], [4.145947, 4.140065, 8.065568], [4.126412, 4.154074, 16.149175], [0.113994, 0.00733, 1.940559], [0.001094, 0.00026, 10.080793], [0.079475, -0.010763, 18.143388], [2.677233, 2.768981, 2.07561], [2.760906, 2.76226, 10.080793], [2.653888, 2.796279, 18.160942], [1.370856, 1.36853, 4.071187], [1.378053, 1.383935, 12.097885], [1.269643, 1.497635, 20.336279], [4.157644, 1.373402, 4.001958], [4.140053, 1.378065, 12.096017], [3.956983, 1.201805, 20.018816], [1.366513, 4.136438, 4.072169], [1.383947, 4.145935, 12.097885], [1.646602, 4.41057, 20.506348], [4.135133, 4.162362, 4.002195], [4.145947, 4.140065, 12.096017], [4.369424, 3.949567, 20.008694], [5.507853, 5.517465, 6.041519], [5.522906, 5.52374, 14.11311], [2.776486, 2.758078, 6.07534], [2.763094, 2.76174, 14.11311], [3.068064, 2.595446, 22.056921], [-0.086917, 0.01391, 0.026076], [0.0, 0.0, 8.064634], [-0.001707, -0.012331, 16.14357], [2.762, 2.762, 8.064634], [2.748289, 2.755256, 16.119186], [0.026109, -0.040952, 4.096581], [0.0, 0.0, 12.096951], [-0.060033, 0.101608, 20.202008], [2.778941, 2.719822, 3.977058], [2.762, 2.762, 12.096951], [2.798705, 2.899534, 20.173477], [2.759299, -0.037279, 2.05833], [2.762119, 2.6e-05, 10.080793], [2.742565, 0.018053, 18.101982], [5.529981, 2.718745, 2.072229], [5.523881, 2.762026, 10.080793], [5.51846, 2.741729, 18.086673], [2.767464, 5.514611, 6.058052], [2.761881, 5.523974, 14.11311], [0.00277, 2.750931, 6.05913], [0.000119, 2.761974, 14.11311], [0.054623, 2.939538, 22.226724], [1.302445, 1.52388, 23.767776], [1.104692, 1.654365, 31.778999], [1.108825, 1.650835, 39.889128], [3.884561, 1.033354, 24.516257], [3.79354, 1.0459, 32.822243], [3.796442, 1.051446, 40.938577], [3.855555, 1.018779, 0.019323], [1.855557, 4.500925, 23.772054], [1.73046, 4.4781, 31.834071], [1.722259, 4.471393, 39.935582], [4.46242, 3.882011, 24.765052], [4.419308, 3.869635, 32.877316], [4.410774, 3.879835, 40.998514], [4.539511, 3.819621, 0.034885], [0.731903, 0.114169, 26.253776], [0.689725, 0.156658, 34.35824], [0.702173, 0.151239, 42.444288], [2.180093, 3.050837, 26.235611], [2.138672, 3.039031, 34.35824], [2.136247, 3.044747, 42.452103], [1.140996, 1.642152, 28.815626], [1.104692, 1.654365, 36.937481], [1.136135, 1.63102, 45.029523], [3.829976, 1.055371, 27.70093], [3.79354, 1.0459, 35.894237], [3.810519, 1.043279, 44.011515], [1.733256, 4.453075, 28.794627], [1.73046, 4.4781, 36.882409], [1.763411, 4.497749, 44.9483], [4.454747, 3.863621, 27.707511], [4.419308, 3.869635, 35.839164], [4.445823, 3.854944, 43.966408], [5.036698, 5.513153, 22.095588], [4.837779, 5.365546, 30.289589], [4.834275, 5.367342, 38.418406], [4.913535, 5.348987, 46.477776], [3.400061, 2.476883, 30.293318], [3.385328, 2.484969, 38.418406], [3.313118, 2.540015, 46.475354], [0.133534, -0.015692, 24.248728], [0.0, 0.0, 32.328157], [0.000604, 0.002473, 40.432663], [2.765643, 2.770723, 24.227948], [2.762, 2.762, 32.328157], [2.759566, 2.764553, 40.43589], [2.774698, 2.811051, -0.037473], [0.02584, 0.002794, 28.25918], [0.0, 0.0, 36.388323], [0.046525, 0.011059, 44.445241], [2.792506, 2.765335, 28.26415], [2.762, 2.762, 36.388323], [2.731174, 2.762093, 44.464223], [2.915747, 5.256598, 26.146256], [2.854688, 5.238737, 34.35824], [2.865319, 5.241022, 42.474948], [5.480063, 2.559667, 26.220658], [5.441154, 2.534073, 34.35824], [5.432121, 2.540005, 42.462855], [2.74793, 0.341908, 22.346465], [2.671999, 0.283167, 30.305683], [2.669312, 0.285263, 38.418406], [2.679249, 0.314807, 46.485791], [0.105106, 2.99521, 30.283192], [0.082846, 2.989927, 38.418406], [-0.013065, 3.03697, 46.525883]]}}, "run_times": ["r²SCAN relaxation of a strained layer in the DFT code, 4 runs (20 atoms): 18 to 55 s each on 16 vCPUs (AMD EPYC, Intel Xeon).", "r²SCAN bands and permittivity of a strained layer in the DFT code, 2 runs (20 atoms): 73 to 104 s each on 16 vCPUs (AMD EPYC, Intel Xeon).", "r²SCAN, HSE06, dielectric-dependent hybrid and spin–orbit levels of a strained layer in the DFT code, 2 runs (20 atoms): 104 to 148 s each on 16 vCPUs (AMD EPYC).", "r²SCAN relaxation of the superlattice (120 atoms): 182 s on 16 vCPUs (AMD EPYC)."]}